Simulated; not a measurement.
{"formula": "BaAuGa", "space_group": "P2_13", "property": "plasma frequency and Fermi velocity", "method": {"name": "r²SCAN", "program": "The DFT code and BoltzTraP2 26.3.1", "known_error": "In our tests on 28 metals, its plasma frequencies missed the measured ones by 13% in the median and were mostly too high, most of all in the magnets Fe and FeSn, at 1.7 and 2.6 times the measured."}, "notes": ["BoltzTraP2 interpolated the bands from 48 irreducible k-points. The sums over the Fermi surface are at 300 K, without spin–orbit coupling. The plasma frequency is Drude's, unscreened. All electrons are taken to have one mean free path λ, which isn't calculated. Correlations that make electrons heavier are left out."], "structure": {"cell": {"a": 6.97}, "sites": [["Ba", "4a", 0.113, 0.113, 0.113], ["Au", "4a", 0.8362, 0.8362, 0.8362], ["Ga", "4a", 0.4122, 0.4122, 0.4122]], "relaxed_in": "r²SCAN", "starting_structure": "a calculated one from the Materials Cloud three-dimensional crystals database, as copied in the data set Massive Atomic Diversity"}, "values": {"plasma_frequency_eV": 1.95, "rms_fermi_velocity_1e5_m_per_s": 4.3, "resistivity_times_mean_free_path_1e-16_ohm_m2": 57.8}, "ground_state": {"method": "r²SCAN", "program": "dft", "energy_above_hull_meV_per_atom": 0, "magnetic_order": "none"}, "run_times": {"this_property": ["r²SCAN single point with band energies (12 atoms, 128 k-points, bands at 22 k-points): 34 s on 4 vCPUs (Intel Xeon).", "r²SCAN single point with band energies, 2 runs (12 atoms, 128 k-points): 26 s (bands at 48 k-points) and 58 s (bands at 320 k-points) on 16 vCPUs.", "BoltzTraP2, band interpolation and Boltzmann transport, 2 runs (12 atoms, 8 bands): 4 s (22 irreducible k-points) and 4 s (48 irreducible k-points) on 4 vCPUs (Intel Xeon).", "Together these used 25 vCPU-minutes."]}}